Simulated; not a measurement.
{"material": "amorphous SiO₂/largely crystalline HfO₂ with an oxide layer of 75% Gd and 25% B", "family": "dipole layers between amorphous silica and largely crystalline hafnia", "design": {"dopant": "B", "codopant": "Gd", "share": 75}, "added_cations_1e14_per_cm2": {"B": 1.81, "Gd": 5.44}, "method": "Learned potentials made this structure. NEP89 quenched the two films, and PET-MAD relaxed them, and then, with every mass set to 25 u, melted the middle of the stack at 5000 K, held it at 3200 K for 4.5 ps, cooled it to 1400 K in 9 ps and then to 100 K, and relaxed it. r²SCAN in VASP at 420 eV (PAW, Γ point, dipole correction) then relaxed it for up to 12 steps, towards 0.12 eV/Å. Atoms tagged 0 stayed where the potentials put them, and those tagged 2 moved as one body. A threshold shift is the vacuum step of a blank, which is the same stack with a layer of HfO₂, less this stack's. The learned potential is poor for open 4f shells, so it melted Y in place of Gd, and only the DFT relaxation tells the two apart. There Gd is trivalent, with its 4f electrons held in the core, so their levels are left out of the gap. Our DFT code has no PAW file of Eu, Gd or Yb with 4f in the core, so VASP calculated these cells. The undoped ones are our DFT code's.", "check_against_measurements": "This method missed its check: for six elements, differences between mean shifts were 0.32 V off, where 0.25 was allowed and predicting no change gives 0.44. That supports a large change's direction, and not its size. The other quantities are unchecked. No measured shift was compared for B. Measured with Gd alone, in other stacks: about −0.35 V from a cap of unknown dose, though +0.11 V without the gate's silicon overlayer (Caraveo-Frescas et al., Applied Physics Letters, 2012).", "limits": "There is no silicon channel, gate metal or fixed charge, and the layer was put at the interface by hand. The potentials have no explicit long-range electrostatics. PET-MAD's energies favour large dipoles more than r²SCAN's do, so it probably exaggerates differences between layers. The slab's free faces can set its gap. The melt's height is fixed by an assumed volume for each oxide, which the added thickness mostly repeats.", "note": "This is one small glass. Its step scatters from glass to glass by 0.6 to 1.2 V, depending on the layer, so only the mean of many is a prediction. A state's shares are of its weight inside VASP's PAW spheres, and another division would give other shares.", "zero_of_the_shifts": "The blank only adds HfO₂ to HfO₂, which should shift nothing, yet its vacuum step lies 0.26 ± 0.05 V from that of the stack with no layer, for an unknown cause. So the zero of these shifts is unsure by about that much, and those from the blank were mostly more negative than the measured ones.", "threshold_shift_of_all_cells_V": {"mean": -0.361, "standard_error": 0.087, "cells": 128, "mean_from_the_stack_with_no_layer": -0.096}, "r2SCAN": {"vacuum_step_hafnia_less_silica_eV": -1.427, "slab_gap_eV": 3.868, "highest_filled_state_shares": {"Si": 0.01, "O": 0.96, "Hf": 0.0, "Gd": 0.03, "B": 0.0}, "lowest_empty_state_shares": {"Si": 0.0, "O": 0.16, "Hf": 0.66, "Gd": 0.18, "B": 0.0}, "threshold_shift_V": 0.022, "largest_force_left_eV_per_angstrom": 0.077, "dopants": {"B": {"effective_coordination_number": 2.94, "oxygen_bond_angstrom": 1.383, "share_of_its_oxygens_on_Si": 0.0, "share_of_its_oxygens_on_Hf": 0.83}, "Gd": {"effective_coordination_number": 5.7, "oxygen_bond_angstrom": 2.308, "share_of_its_oxygens_on_Si": 0.31, "share_of_its_oxygens_on_Hf": 0.81}}, "Si_O_Si_bridges": 43, "oxygens_on_one_Si": 10, "O_O_bonds": 0}, "structure_from_the_learned_potentials": {"cell_angstrom": [10.5, 10.5, 29.0], "elements": "Si O Si O O Si Si O Si O O O O Si O Si O O O O Si O Si O O Si Si Si O O O O Si O O Si O O O Si O O O Si O Si O O O O O O O Si Si O O O O O O O Si Si Si O Si O O Si O O O Hf O O O Hf Hf O Hf O O O O O O O O O O Hf O O O Hf O O O Hf O O O O O Hf O O O Hf O Hf O Hf Hf O Hf O O O O O Hf Hf O Hf Hf O O O Hf O Hf Hf O O Hf O O O Hf O Hf Hf Gd B O Gd Gd O B Gd O Gd O O O Gd O O O O O O", "tags": "00001100011011111111101000011110101011010100110101001100111000000000110012211121221212212221111111212211222122122122121112221111221221122122211111111111111111111111", "positions_angstrom": [[4.75, 7.036, 8.631], [2.42, 5.132, 5.885], [0.911, 1.338, 6.15], [9.968, 1.146, 5.381], [8.272, 9.237, 11.078], [7.457, 5.775, 9.339], [4.015, 5.354, 6.262], [6.361, 6.863, 8.841], [9.177, 10.267, 5.814], [10.22, 8.178, 9.74], [5.927, 0.661, 11.842], [8.077, 5.046, 7.983], [2.216, 4.057, 12.597], [4.486, 0.921, 11.117], [6.693, 4.722, 10.33], [9.198, 7.897, 10.945], [3.126, 4.374, 10.177], [10.208, 3.637, 13.258], [5.909, 8.746, 11.433], [2.111, 8.84, 9.33], [1.707, 4.68, 9.436], [4.184, 5.686, 7.871], [3.043, 8.655, 10.61], [8.884, 2.545, 8.095], [4.571, 6.675, 5.474], [6.017, 2.934, 6.237], [1.333, 4.062, 6.478], [6.825, 10.007, 10.994], [2.567, 7.829, 11.947], [6.738, 6.302, 12.603], [3.557, 10.079, 11.208], [9.097, 10.41, 7.454], [0.029, 0.663, 11.352], [2.568, 8.235, 5.494], [3.917, 2.289, 11.746], [8.727, 3.839, 7.122], [0.846, 9.843, 11.75], [7.007, 0.504, 9.661], [7.56, 3.459, 6.033], [0.753, 3.522, 12.039], [10.188, 4.301, 6.485], [7.226, 3.701, 12.697], [1.618, 2.688, 5.644], [0.97, 7.788, 8.846], [1.44, 6.248, 9.072], [9.328, 0.402, 13.887], [4.386, 8.223, 7.57], [4.551, 1.145, 9.5], [6.209, 0.022, 7.489], [9.913, 0.761, 9.866], [0.701, 8.116, 7.312], [10.209, 9.089, 5.293], [0.56, 4.26, 10.554], [3.53, 3.854, 11.662], [6.171, 10.5, 5.859], [0.667, 1.459, 7.749], [8.469, 6.559, 10.333], [4.764, 4.808, 12.171], [4.122, 7.487, 10.066], [5.818, 1.536, 5.398], [7.659, 10.104, 5.284], [1.819, 3.884, 8.0], [4.148, 8.184, 5.948], [5.887, 1.155, 8.599], [1.2, 8.951, 6.008], [4.926, 4.071, 5.845], [9.696, 1.158, 8.34], [5.078, 9.391, 5.358], [0.963, 1.957, 11.638], [6.432, 4.86, 11.941], [1.77, 10.483, 6.019], [5.759, 2.565, 7.808], [4.116, 7.475, 19.565], [4.263, 2.45, 23.292], [0.262, 9.454, 21.704], [6.909, 4.165, 20.016], [1.07, 9.13, 18.003], [10.396, 9.295, 19.66], [6.929, 7.7, 22.189], [9.334, 7.574, 19.818], [4.265, 5.949, 23.291], [3.12, 0.701, 23.714], [9.104, 1.742, 14.807], [5.562, 7.699, 23.662], [3.546, 9.478, 17.638], [0.265, 5.952, 21.704], [5.513, 9.453, 21.705], [6.15, 8.668, 17.465], [0.31, 4.2, 23.658], [8.039, 2.45, 21.9], [8.041, 5.951, 21.898], [10.273, 5.954, 16.071], [3.719, 6.78, 16.884], [6.543, 0.828, 20.01], [1.515, 4.347, 20.011], [0.096, 5.993, 19.602], [1.285, 0.415, 19.92], [1.436, 2.828, 18.176], [8.369, 4.2, 23.712], [5.498, 5.961, 19.612], [5.51, 2.452, 21.705], [3.121, 7.701, 23.713], [8.893, 5.586, 14.641], [9.252, 3.819, 16.482], [0.26, 2.449, 21.701], [9.514, 2.449, 23.288], [3.118, 4.201, 23.716], [3.204, 8.598, 14.451], [5.56, 4.199, 23.661], [9.517, 9.449, 23.292], [4.036, 1.241, 18.971], [9.514, 5.949, 23.289], [0.313, 0.701, 23.661], [5.479, 2.495, 19.551], [1.678, 4.201, 22.188], [2.791, 9.451, 21.902], [8.308, 3.672, 14.325], [5.513, 5.95, 21.704], [9.268, 5.952, 17.975], [6.71, 7.723, 19.992], [1.307, 6.19, 17.948], [8.371, 0.702, 23.716], [4.265, 9.451, 23.29], [6.928, 0.7, 22.19], [4.36, 4.362, 19.164], [7.892, 7.736, 18.152], [2.579, 7.745, 18.352], [6.504, 2.889, 17.723], [2.788, 2.451, 21.903], [2.792, 5.949, 21.902], [2.233, 0.632, 18.213], [5.561, 0.702, 23.663], [1.677, 0.7, 22.186], [4.564, 8.348, 16.0], [8.746, 7.684, 16.296], [8.04, 9.451, 21.908], [1.679, 7.7, 22.187], [6.783, 5.848, 18.019], [8.37, 7.698, 23.715], [0.312, 7.702, 23.66], [6.927, 4.2, 22.187], [9.913, 3.859, 19.212], [1.26, 8.626, 13.369], [8.09, 4.24, 18.145], [3.011, 4.565, 17.328], [0.779, 3.529, 19.173], [8.432, 9.718, 14.486], [0.473, 2.649, 15.74], [10.129, 9.458, 16.263], [4.488, 3.3, 16.462], [5.831, 3.243, 16.48], [8.039, 7.549, 14.065], [6.668, 3.575, 15.476], [5.337, 9.549, 19.368], [0.353, 10.318, 14.248], [9.837, 7.675, 12.449], [1.311, 4.639, 15.825], [4.811, 7.501, 12.709], [1.379, 7.681, 20.08], [0.528, 7.631, 15.07], [5.869, 7.826, 14.638], [9.22, 0.827, 12.348], [1.112, 0.799, 16.597], [8.959, 9.596, 18.279]]}, "structure_after_r2SCAN": {"cell_angstrom": [10.5, 10.5, 29.0], "elements": "Si O Si O O Si Si O Si O O O O Si O Si O O O O Si O Si O O Si Si Si O O O O Si O O Si O O O Si O O O Si O Si O O O O O O O Si Si O O O O O O O Si Si Si O Si O O Si O O O Hf O O O Hf Hf O Hf O O O O O O O O O O Hf O O O Hf O O O Hf O O O O O Hf O O O Hf O Hf O Hf Hf O Hf O O O O O Hf Hf O Hf Hf O O O Hf O Hf Hf O O Hf O O O Hf O Hf Hf Gd B O Gd Gd O B Gd O Gd O O O Gd O O O O O O", "tags": "00001100011011111111101000011110101011010100110101001100111000000000110012211121221212212221111111212211222122122122121112221111221221122122211111111111111111111111", "positions_angstrom": [[4.75, 7.036, 8.631], [2.42, 5.132, 5.885], [0.911, 1.338, 6.15], [9.968, 1.146, 5.381], [8.274, 9.225, 11.095], [7.452, 5.766, 9.322], [4.015, 5.354, 6.262], [6.361, 6.863, 8.841], [9.177, 10.267, 5.814], [10.199, 8.177, 9.7], [5.922, 0.606, 11.841], [8.077, 5.046, 7.983], [2.19, 4.032, 12.587], [4.478, 0.877, 11.125], [6.678, 4.687, 10.273], [9.196, 7.888, 10.906], [3.105, 4.315, 10.168], [10.18, 3.629, 13.22], [5.912, 8.705, 11.31], [2.091, 8.875, 9.293], [1.705, 4.684, 9.423], [4.184, 5.686, 7.871], [2.985, 8.651, 10.584], [8.884, 2.545, 8.095], [4.571, 6.675, 5.474], [6.017, 2.934, 6.237], [1.333, 4.062, 6.478], [6.828, 9.991, 10.956], [2.445, 7.8, 11.874], [6.691, 6.241, 12.519], [3.552, 10.032, 11.226], [9.097, 10.41, 7.454], [-0.001, 0.696, 11.316], [2.568, 8.235, 5.494], [3.891, 2.233, 11.77], [8.727, 3.839, 7.122], [0.826, 9.88, 11.69], [7.02, 0.522, 9.657], [7.56, 3.459, 6.033], [0.724, 3.538, 11.997], [10.188, 4.301, 6.485], [7.172, 3.62, 12.625], [1.618, 2.688, 5.644], [0.97, 7.788, 8.846], [1.462, 6.258, 9.076], [9.158, 0.471, 13.757], [4.386, 8.223, 7.57], [4.554, 1.117, 9.512], [6.209, 0.022, 7.489], [9.899, 0.737, 9.841], [0.701, 8.116, 7.312], [10.209, 9.089, 5.293], [0.537, 4.295, 10.532], [3.499, 3.794, 11.65], [6.171, 10.5, 5.859], [0.667, 1.459, 7.749], [8.465, 6.542, 10.322], [4.735, 4.752, 12.126], [4.067, 7.464, 10.051], [5.818, 1.536, 5.398], [7.659, 10.104, 5.284], [1.819, 3.884, 8.0], [4.148, 8.184, 5.948], [5.887, 1.155, 8.599], [1.2, 8.951, 6.008], [4.926, 4.071, 5.845], [9.696, 1.158, 8.34], [5.078, 9.391, 5.358], [0.946, 1.98, 11.596], [6.393, 4.793, 11.876], [1.77, 10.483, 6.019], [5.759, 2.565, 7.808], [3.946, 7.469, 19.321], [4.089, 2.51, 23.053], [0.089, 9.514, 21.465], [6.765, 4.229, 19.788], [0.926, 9.23, 17.825], [10.238, 9.365, 19.457], [6.755, 7.76, 21.95], [9.189, 7.637, 19.592], [4.092, 6.009, 23.052], [2.946, 0.761, 23.475], [8.947, 1.792, 14.708], [5.388, 7.758, 23.423], [3.409, 9.522, 17.473], [0.091, 6.012, 21.465], [5.339, 9.513, 21.466], [6.019, 8.71, 17.253], [0.136, 4.26, 23.42], [7.865, 2.51, 21.662], [7.867, 6.01, 21.66], [10.19, 6.027, 15.932], [3.549, 6.846, 16.674], [6.399, 0.903, 19.798], [1.337, 4.411, 19.771], [-0.078, 6.05, 19.388], [1.128, 0.485, 19.721], [1.254, 2.851, 17.972], [8.195, 4.26, 23.473], [5.358, 6.005, 19.39], [5.336, 2.511, 21.466], [2.947, 7.761, 23.474], [8.846, 5.638, 14.48], [9.197, 3.86, 16.302], [0.086, 2.509, 21.462], [9.341, 2.509, 23.049], [2.945, 4.261, 23.478], [3.075, 8.701, 14.328], [5.387, 4.259, 23.422], [9.344, 9.509, 23.053], [3.894, 1.318, 18.743], [9.34, 6.009, 23.05], [0.139, 0.761, 23.422], [5.328, 2.554, 19.343], [1.504, 4.26, 21.949], [2.617, 9.511, 21.663], [8.243, 3.744, 14.254], [5.34, 6.01, 21.465], [9.084, 5.996, 17.79], [6.552, 7.753, 19.772], [1.112, 6.284, 17.73], [8.198, 0.762, 23.477], [4.091, 9.51, 23.052], [6.754, 0.76, 21.951], [4.236, 4.394, 18.967], [7.747, 7.777, 17.963], [2.413, 7.812, 18.14], [6.344, 2.913, 17.534], [2.614, 2.511, 21.664], [2.618, 6.009, 21.663], [2.099, 0.7, 18.024], [5.387, 0.762, 23.424], [1.504, 0.76, 21.948], [4.432, 8.408, 15.83], [8.622, 7.738, 16.13], [7.866, 9.511, 21.669], [1.506, 7.76, 21.948], [6.624, 5.899, 17.793], [8.197, 7.758, 23.476], [0.138, 7.762, 23.421], [6.753, 4.26, 21.948], [9.73, 3.908, 18.99], [1.186, 8.668, 13.288], [7.935, 4.281, 17.886], [2.88, 4.634, 17.132], [0.591, 3.568, 18.95], [8.223, 9.801, 14.308], [0.452, 2.688, 15.445], [9.972, 9.552, 16.114], [4.366, 3.37, 16.21], [5.704, 3.345, 16.309], [7.928, 7.603, 13.924], [6.611, 3.813, 15.41], [5.184, 9.616, 19.142], [0.177, 10.375, 14.101], [9.856, 7.682, 12.393], [1.205, 4.736, 15.617], [4.747, 7.437, 12.562], [1.216, 7.741, 19.856], [0.438, 7.711, 14.992], [5.725, 7.803, 14.505], [9.142, 0.922, 12.226], [1.134, 0.846, 16.339], [8.784, 9.66, 18.11]]}, "run_times": ["melt and quench of 2 cells with the learned potential PET-MAD, 64 runs (164 atoms): 2,567 to 9,556 s each on 4 vCPUs (AMD EPYC, Intel Xeon).", "r²SCAN relaxation in VASP, 128 runs (164 atoms): 756 to 5,720 s each on 16 vCPUs (AMD EPYC, Intel Xeon).", "HSE06 single point in VASP, 4 runs (164 atoms): 1,456 to 2,248 s each on 16 vCPUs (AMD EPYC, Intel Xeon)."]}